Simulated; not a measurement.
{"formula": "BaSbO3", "space_group": "R-3", "property": "phonon spectrum", "method": {"name": "harmonic phonons by finite displacements in r²SCAN", "program": "Our DFT code for the forces and phonopy 4.13 for the interpolation, with our own scripts for the force constants and sums", "known_error": "In our tests of r²SCAN, 11 of 136 crystals with a measured structure had an imaginary mode, and in 7 crystals whose lowest mode was at 20i to 73i cm⁻¹, VASP's lay within 9 cm⁻¹ of it."}, "notes": ["The force constants are from frozen waves at 4 distinct wavevectors, on a superlattice that is at least 11 Å across.", "The LO–TO splitting is from Born charges and ε∞ found by perturbation theory in our DFT code with r²SCAN.", "The zone's boundary is listed only where a wave doubles the cell.", "The dispersion's lines are in the reciprocal axes of the conventional cell, and run from Γ up to the wave that doubles the primitive cell. A point with * is interpolated, which is least sure for the lowest branches, and can make a real mode imaginary. At ζ = 0 the longitudinal modes have their shift for that direction.", "A negative frequency is an imaginary one.", "Wavevectors q are in the reciprocal axes of the conventional cell.", "The values leave out spin–orbit coupling."], "caution": "Some of these results are doubtful; see the notes after them.", "structure": {"cell": {"a": 6.007, "c": 14.652}, "sites": [["Ba", "6c", 0, 0, 0.2502], ["Sb", "3a", 0, 0, 0], ["Sb", "3b", 0, 0, 0.5], ["O", "18f", 0.0192, 0.4816, 0.2457]], "relaxed_in": "r²SCAN", "starting_structure": "a calculated one from the Open Quantum Materials Database"}, "values": {"has_imaginary_modes": true, "most_imaginary_frequency_cm-1": -97, "most_imaginary_at": "q = (0, 1/2, 1)", "highest_frequency_cm-1": 638, "optical_frequencies_at_gamma_cm-1": [16, 16, 96, 99, 103, 105, 105, 112, 112, 141, 141, 144, 212, 212, 229, 298, 302, 302, 330, 338, 338, 441, 445, 445, 486, 486, 606], "frequencies_at_zone_boundary_cm-1": {"q = (0, 1/2, 1)": [-97, -52, -49, 64, 76, 83, 91, 92, 99, 121, 127, 131, 132, 163, 177, 227, 231, 245, 305, 311, 321, 323, 376, 379, 441, 444, 453, 491, 600, 621], "q = (1/2, 0, 1/2)": [-90, -77, 67, 76, 83, 88, 93, 100, 111, 131, 141, 156, 171, 180, 180, 195, 243, 254, 298, 304, 304, 307, 318, 327, 366, 390, 532, 535, 581, 630], "q = (0, 0, 3/2)": [-83, -83, 69, 83, 83, 92, 103, 103, 129, 139, 139, 156, 156, 178, 180, 214, 243, 243, 303, 303, 309, 309, 325, 325, 357, 382, 534, 534, 580, 629]}, "dispersion_cm-1": {"(ζ, 0, 0)": {"ζ = 0": [0, 0, 0, 16, 16, 96, 99, 103, 105, 105, 112, 122, 141, 144, 211, 212, 229, 237, 298, 302, 330, 338, 338, 351, 441, 445, 486, 486, 596, 606], "ζ = 3/4*": [-85, -71, 71, 74, 87, 90, 96, 101, 110, 125, 136, 141, 153, 168, 190, 219, 237, 246, 297, 304, 313, 324, 329, 368, 370, 423, 444, 546, 600, 627], "ζ = 3/2": [-97, -52, -49, 64, 76, 83, 91, 92, 99, 121, 127, 131, 132, 163, 177, 227, 231, 245, 305, 311, 321, 323, 376, 379, 441, 444, 453, 491, 600, 621]}, "(ζ, ζ, 0)": {"ζ = 0": [0, 0, 0, 16, 16, 96, 99, 103, 105, 105, 112, 122, 141, 144, 211, 212, 229, 237, 298, 302, 330, 338, 338, 351, 441, 445, 486, 486, 596, 606], "ζ = 1/3*": [-91, -87, 53, 75, 82, 88, 99, 104, 118, 121, 134, 143, 146, 162, 178, 220, 237, 253, 307, 310, 312, 322, 341, 374, 380, 433, 439, 532, 603, 628], "ζ = 1/2": [-97, -52, -49, 64, 76, 83, 91, 92, 99, 121, 127, 131, 132, 163, 177, 227, 231, 245, 305, 311, 321, 323, 376, 379, 441, 444, 453, 491, 600, 621]}, "(0, 0, ζ)": {"ζ = 0": [0, 0, 0, 16, 16, 96, 99, 105, 105, 112, 112, 119, 141, 141, 212, 212, 228, 237, 302, 302, 330, 338, 338, 343, 445, 445, 486, 486, 595, 606], "ζ = 3/4*": [-33, -33, 59, 59, 83, 88, 101, 101, 113, 121, 122, 122, 147, 147, 218, 224, 228, 228, 299, 299, 334, 334, 344, 360, 360, 364, 527, 527, 582, 623], "ζ = 3/2": [-83, -83, 69, 83, 83, 92, 103, 103, 129, 139, 139, 156, 156, 178, 180, 214, 243, 243, 303, 303, 309, 309, 325, 325, 357, 382, 534, 534, 580, 629]}}, "density_of_states": {"bin_width_cm-1": 40, "percent_of_modes": [1, 7, 17, 12, 6, 7, 3, 9, 8, 6, 3, 2, 2, 2, 1, 5], "percent_imaginary": 6.4}, "mean_frequency_cm-1": null, "zero_point_energy_meV_per_atom": null, "vibrational_entropy_J_per_K_mol_atoms": null, "isochoric_heat_capacity_J_per_K_mol_atoms": null}, "measured": ["Measured on BaSbO3 (breathing-distorted cubic perovskite, Fm-3m): highest zone-centre phonon 672 cm⁻¹ (powder, Raman scattering)."], "ground_state": {"method": "r²SCAN", "program": "our DFT code", "energy_above_hull_meV_per_atom": 69, "magnetic_order": "none"}, "notes_on_the_results": {"notes": ["There are imaginary modes at 3 of the 4 wavevectors that were calculated. The lowest calculated mode is 97i cm⁻¹ at q = (0, 1/2, 1). It has 51% of its kinetic energy on O and 49% on Sb. O moves furthest. So the crystal would distort at 0 K, unless zero-point motion prevents it. Heat can make such a structure stable, which harmonic phonons can't show.", "The optical frequencies at Γ are without the shift of the longitudinal modes, which takes none above the highest.", "The sums over the modes don't count as values, since they need every mode to be real. With every imaginary mode, which is 6.4% of all, taken as a real one of the same size, the sums over the zone give a mean frequency of 243 cm⁻¹, a zero-point energy of 45.2 meV per atom, and at 298 K an entropy of 29.1 and a heat capacity of 21.6 J/(K·mol of atoms). The lowest gap in the spectrum runs from 255 to 295 cm⁻¹.", "The remaining notes are on the crystal's structure and ground state.", "At its size, the gap in r²SCAN is typically 20 to 40% too narrow, by our tests, and can be under half the real one."]}, "run_times": {"this_property": ["Our DFT code, r²SCAN single point (10 atoms, 6×6×6 k-mesh): 15 s on 4 vCPUs (AMD EPYC).", "Our DFT code, r²SCAN single point, 50 runs: from 9 s (10 atoms, 6×6×6 k-mesh) to 19 s (20 atoms, 108 k-points) on 16 vCPUs, summing to 12 min.", "Our DFT code, r²SCAN DFPT permittivity and Born charges with their ground state (10 atoms, 98 k-points, further k-points of its own for the field's response): 27 s on 16 vCPUs (AMD EPYC).", "phonopy, phonon spectrum and thermal properties from given force constants (10 atoms): 2 s on 4 vCPUs (AMD EPYC).", "phonopy, phonon density of states from given force constants (10 atoms): 2 s on 4 vCPUs (AMD EPYC).", "phonopy, phonon dispersion from given force constants (10 atoms): 1 s on 4 vCPUs (AMD EPYC).", "Together these used 3.4 vCPU-hours."]}}